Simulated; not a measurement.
{"formula": "Fr3RbSe2", "space_group": "P-4m2", "property": "electric field gradients and quadrupole couplings", "method": {"name": "r²SCAN+rVV10", "program": "dft", "known_error": "In our tests on 74 crystals, 83 quadrupole couplings of various elements lay typically 10% from the measured ones, and within 25% four times in five, though small ones can be far off."}, "notes": ["The gradients are for atoms at rest. Vzz is the tensor's principal value of largest size. A coupling is the size of eQVzz/h, for the isotope's tabulated quadrupole moment Q (Stone, IAEA, INDC(NDS)-0833, 2021). A site's number counts its element's sites in the structure's order.", "We haven't compared a gradient at Fr1, Fr2 and Fr3 with measurement, so the known error doesn't cover it.", "The values leave out spin–orbit coupling.", "The remaining notes are on the crystal's structure and ground state.", "Nearly all the compounds of Fr from which the hull is built are copies of like elements' compounds, so a missing competing phase is likelier than usual.", "The gap in r²SCAN+rVV10 is typically 20 to 30% too narrow, by our tests."], "caution": "Some of these results are doubtful; see the notes after them.", "structure": {"cell": {"a": 5.935, "c": 8.386}, "sites": [["Fr", "1a", 0, 0, 0], ["Fr", "1b", 0.5, 0.5, 0], ["Fr", "1c", 0.5, 0.5, 0.5], ["Rb", "1d", 0, 0, 0.5], ["Se", "2g", 0, 0.5, 0.2583]], "relaxed_in": "r²SCAN+rVV10", "starting_structure": "a guess, made by putting other elements into another crystal's structure, with its cell estimated from like compounds, by learned potentials and a fit to DFT's volumes"}, "values": {"sites": {"Fr1": {"Vzz_1e21_V_per_m2": -2.92, "asymmetry": 0.0}, "Fr2": {"Vzz_1e21_V_per_m2": -2.62, "asymmetry": 0.0}, "Fr3": {"Vzz_1e21_V_per_m2": 3.54, "asymmetry": 0.0}, "Rb": {"Vzz_1e21_V_per_m2": 0.58, "asymmetry": 0.0, "Vzz_axis": "along c", "isotope": "87Rb", "quadrupole_coupling_size_MHz": 1.86, "highest_NQR_line_MHz": 0.929}, "Se": {"Vzz_1e21_V_per_m2": 2.23, "asymmetry": 0.98}}}, "ground_state": {"method": "r²SCAN+rVV10", "program": "dft", "energy_above_hull_meV_per_atom": 30, "magnetic_order": "none"}, "notes_on_the_results": {"notes": ["Where the asymmetry is near 1, Vzz's sign and axis say little."]}, "run_times": {"this_property": ["r²SCAN+rVV10 single point with electric field gradients (6 atoms, 150 k-points): 48 s on 4 vCPUs (Intel Xeon)."]}}